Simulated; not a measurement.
{"formula": "Ba2LaInTe5", "space_group": "Cmc2_1", "property": "surface energy and band edges", "of": {"face": "(0 0 1)", "terminations": ["Ba, with Te at 0.81 Å beneath it as cut", "Te, with In at 1.08 Å beneath it as cut"]}, "method": {"name": "r²SCAN+rVV10 on a slab", "program": "dft"}, "notes": ["The cut breaks 10.5 Ba–Te (3.49 to 3.86 Å) and 2.1 In–Te (2.74 Å) bonds per nm², for the two new faces together.", "The slab's two sides differ, so its energy and stress are their means, and any pair of numbers is in the order of the terminations.", "The slab is bare and stoichiometric. A learned potential (PET-OMat) chose its cut.", "The values leave out spin–orbit coupling.", "The remaining notes are on the crystal's structure and ground state.", "Without spin–orbit coupling, a narrow gap in r²SCAN+rVV10 of a compound of Sb, Te, Hg or Tl can be too wide as well as too narrow.", "With spin–orbit coupling a gap in r²SCAN+rVV10 is usually too narrow, so it needn't be nearer the real one than the gap without."], "caution": "Some of these results are doubtful; see the notes after them.", "structure": {"cell": {"a": 4.631, "b": 20.497, "c": 14.202}, "sites": [["Ba", "4a", 0, 0.1173, 0], ["Ba", "4a", 0, 0.1267, 0.3629], ["La", "4a", 0, 0.2083, 0.664], ["In", "4a", 0, 0.4439, 0.2479], ["Te", "4a", 0, 0.0449, 0.6323], ["Te", "4a", 0, 0.2929, 0.0118], ["Te", "4a", 0, 0.3129, 0.3241], ["Te", "4a", 0, 0.3604, 0.6796], ["Te", "4a", 0, 0.496, 0.9203]], "relaxed_in": "r²SCAN+rVV10", "starting_structure": "a calculated one from the Alexandria database", "slab": {"atoms": 36, "thickness_A": 28.4, "surface_cell": {"a": 4.63, "b": 10.51, "gamma": 77.3}}}, "values": {"mean_surface_energy_J_per_m2": null, "ionisation_energy_eV": null, "electron_affinity_eV": null}, "ground_state": {"method": "r²SCAN+rVV10", "program": "dft", "energy_above_hull_meV_per_atom": 0, "magnetic_order": "none"}, "notes_on_the_results": {"notes": ["As cut, the slab seems to have an electric field inside, from a polar cut or from charge that passes between its sides, and it wasn't relaxed. Another termination of this face needn't have one. Such a field tilts a slab's levels, and makes its energy depend on its thickness. So its figures are unreliable, and none is given as a value."], "on_the_method": {"known_error": "None applies, since it gives no value."}}, "run_times": {"this_property": ["The learned potential PET-OMat, first guess at the structure, which DFT may not use (18 atoms): 9 s on 4 vCPUs (AMD EPYC).", "The learned potential PET-OMat, screening and relaxations of candidate slabs, 4 runs (at most 128 atoms): from 78 s (1 face) to 9.2 min (15 faces) on 16 vCPUs (AMD EPYC), summing to 14 min.", "r²SCAN+rVV10 relaxation in a fixed cell, 8 runs (cell with vacuum): from 26 s (18 atoms, 10 k-points, 6 steps) to 9.1 min (144 atoms, 4 k-points, 12 steps) on 16 vCPUs, summing to 29 min.", "r²SCAN+rVV10 single point, 4 runs (18 atoms, cell with vacuum): from 35 s (8 k-points) to 1.9 min (14 k-points) on 4 vCPUs, summing to 4.5 min.", "r²SCAN+rVV10 single point, 19 runs: from 18 s (18 atoms, 60 k-points) to 3.9 min (108 atoms, 8 k-points, cell with vacuum) on 16 vCPUs, summing to 28 min.", "r²SCAN+rVV10 single point (108 atoms, 24 k-points, cell with vacuum): 13 min on 32 vCPUs (Intel Xeon).", "r²SCAN+rVV10 single point with band energies, 4 runs (cell with vacuum): from 68 s (36 atoms, 14 k-points, bands at 18 k-points) to 12 min (144 atoms, 4 k-points, bands at 9 k-points) on 16 vCPUs (AMD EPYC), summing to 26 min.", "r²SCAN+rVV10 single point with band energies, 2 runs (18 atoms, bands at 1 k-point): 25 s (24 k-points) and 43 s (40 k-points) on 4 vCPUs (AMD EPYC).", "HSE06 single point with band energies (18 atoms, 24 k-points, bands at 1 k-point): 50 s on 32 vCPUs (Intel Xeon).", "HSE06 single point, 2 runs (18 atoms, 8 k-points, cell with vacuum): 61 to 72 s each on 16 vCPUs (AMD EPYC).", "Together these used 34 vCPU-hours.", "These runs were for 8 cuts of its faces together."]}}